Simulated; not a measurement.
{"formula": "K5NaO2Br2", "space_group": "Amm2", "property": "refractive index and optical absorption", "method": {"name": "r²SCAN+rVV10 by independent particles, moved to HSE06's gap, without excitons, local fields, phonons or spin–orbit coupling", "program": "dft", "known_error": "In our tests on 54 crystals with direct gaps over 1.2 eV, it missed the refractive index measured below the gap by 3% on average, while Abbe numbers were about a quarter too high, and absorption near the edge was often only half the measured."}, "notes": ["The onsets share the error of HSE06's gap. In our tests on 150 semiconductors to which it gave 1 to 4 eV, HSE06 missed the measured gap by 0.3 eV on average, and was up to about 1 eV too narrow in ionic ones.", "The remaining notes are on the crystal's structure and ground state.", "The gap in r²SCAN+rVV10 is typically 20 to 30% too narrow, by our tests."], "values": {"refractive_index_at_long_wavelengths": 1.66, "electronic_permittivity": 2.74, "refractive_index_at_589_nm": 1.71, "birefringence_at_long_wavelengths": 0.001, "birefringence_at_589_nm": 0.001, "abbe_number": null, "onset_of_direct_absorption_at_1_per_μm_eV": 2.56, "onset_above_band_gap_eV": 0.06, "onset_of_direct_absorption_at_10_per_μm_eV": 5.24, "direct_absorption_at_589_nm_per_μm": 0, "efficiency_of_an_ideal_solar_cell_0.5_μm_thick_by_direct_absorption_percent": 10.7}, "structure": {"cell": {"a": 5.208, "b": 9.54, "c": 10.368}, "sites": [["K", "2a", 0, 0, 0], ["K", "4d", 0, 0.2315, 0.2644], ["K", "4e", 0.5, 0.2331, 0.5102], ["Na", "2a", 0, 0, 0.5403], ["O", "4d", 0, 0.2286, 0.5153], ["Br", "2b", 0.5, 0, 0.2378], ["Br", "2b", 0.5, 0, 0.7739]], "relaxed_in": "r²SCAN+rVV10", "starting_structure": "a calculated one, made by putting other elements into a structure from the Materials Project or the Crystallography Open Database and relaxing it with the learned potential PET-OMat"}, "ground_state": {"method": "r²SCAN+rVV10", "program": "dft", "energy_above_hull_meV_per_atom": 13, "magnetic_order": "none"}, "notes_on_the_results": {"notes": ["Every transition is moved up by 0.88 eV, which makes the least direct gap 2.50 eV, as in HSE06. That is also its band gap.", "The transition across r²SCAN+rVV10's least direct gap, at Γ, is weak: its Kane energy 2|p|²/m is 0.69 eV, as a mean over polarisations (1.0 along a, 0.00 along b and 1.1 along c). That is summed over the 2 transitions within about 0.03 eV of the lowest. No transition at that point up to 3.0 eV higher has a mean Kane energy of 1 eV.", "Some polarisation reaches 1 per μm at 2.53 eV, and at 2.69 eV all of them do, a spread of 0.16 eV. By axis, it is first reached at 2.53 eV along a, 2.69 eV along b and 2.54 eV along c.", "The mean index rises by 0.0962 from 656 to 486 nm, for an Abbe number of 7.4, which doesn't count, since the crystal absorbs at or near those wavelengths.", "Sunlight (AM1.5G) offers 6.2 mA/cm² above the band gap of 2.50 eV, of which a film 500 nm thick on a mirror, with no reflection at its front, absorbs 5.3. With only the radiative loss of a perfect absorber with that gap, a film's efficiency would be 10.7%."]}, "run_times": {"this_property": ["HSE06 single point with band energies (10 atoms, 54 k-points, bands at 5 k-points): 16 s on 16 vCPUs (AMD EPYC).", "r²SCAN+rVV10 single point with independent-particle optics (10 atoms, 64 k-points, 87 bands, k·p interpolation between the k-points): 47 s on 4 vCPUs (Intel Xeon).", "r²SCAN+rVV10 single point with independent-particle optics (10 atoms, 64 k-points, 1 k-point for the optics, 19 empty bands): 34 s on 4 vCPUs (Intel Xeon).", "Together these used 9.7 vCPU-minutes."]}}